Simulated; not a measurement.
{"formula": "Ba2NiRhSi2", "space_group": "P-4m2", "property": "Bader charges", "method": {"name": "r²SCAN+rVV10, with Bader's analysis of the density", "program": "our DFT code", "known_error": "In our tests on over 100 crystals, our DFT code's and VASP's mean charges of an element differed by 0.01 e in the median, and by about 0.3 e at most, in perchlorates, where our DFT code's match a calculation with all the electrons."}, "notes": ["A Bader charge is not an oxidation state: in a salt it's usually smaller, and in an alloy it also counts how the atoms share the space.", "Our own script averages the atoms' charges, and gives any maximum of the density on a bond between two like atoms of a non-metal or metalloid to those atoms.", "Electrons between the atoms, as in an electride, count as an atom's unless the density has a maximum there."], "caution": "The crystal's structure or ground state is in some doubt; see the notes after the results.", "structure": {"cell": {"a": 3.988, "c": 10.137}, "sites": [["Ba", "2g", 0, 0.5, 0.2937], ["Ni", "1a", 0, 0, 0], ["Rh", "1b", 0.5, 0.5, 0], ["Si", "2g", 0, 0.5, 0.8805]], "relaxed_in": "r²SCAN+rVV10", "starting_structure": "a calculated one from the Open Quantum Materials Database"}, "values": {"mean_charges_e": {"Ba": 0.93, "Ni": -0.35, "Rh": -1.27, "Si": -0.11}, "mean_basin_volumes_Å3": {"Ba": 39.4, "Ni": 14.4, "Rh": 20.9, "Si": 23.6}}, "ground_state": {"method": "r²SCAN+rVV10", "program": "our DFT code", "energy_above_hull_meV_per_atom": 39, "magnetic_order": "antiferromagnetic", "kind_of_order_is_decided_in_this_method": false}, "notes_on_the_results": {"notes": ["The remaining notes are on the crystal's structure and ground state.", "The magnetic order is undecided, since the lowest states are too close to rank with confidence. DFT often gives a metal weak moments that the real one lacks, so this one's may not be real."]}, "run_times": {"this_property": ["Our DFT code, r²SCAN+rVV10 single point with Bader charges (12 atoms, 392 k-points, spin-polarised): 55 s on 16 vCPUs (AMD EPYC)."]}}